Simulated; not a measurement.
{"formula": "Zr6IrZn3", "space_group": "P2_1/m", "property": "relaxed structure and formation energy", "method": {"name": "r²SCAN", "program": "dft", "known_error": "On alloys and other crystals with few anions or none in our tests, it missed measured formation enthalpies by 0.05 eV per atom and volumes by 1.5% on average. Its competing phases and elements may have used any of our builds. Put on one zero, their energies agreed within 0.13 meV per atom in nine of ten, but about one magnetic run in fifty ended in another state."}, "notes": ["A learned potential took the relaxation's first steps, and DFT finished it. No distortion of lower symmetry was looked for, except any that an order of spins or orbitals brings, so the crystal may be unstable against one.", "The values with spin–orbit coupling rest on a further run, with no atom moved and the spins started along c. All the others leave it out.", "The hull is built from a list of measured and predicted phases of these elements, in the same method. Most of those were relaxed by a learned potential and then loosely by DFT, which in a few left the potential's cell as it was.", "In our tests the cohesive energies of 22 transition metals missed by 0.4 eV per atom on average, and a compound carries its elements' errors in proportion.", "The states at the Fermi level are averaged over about 0.1 eV.", "A label such as Zr1 counts that element's sites, in the structure's order.", "The formation energy is relative to ω-Zr (lower in r²SCAN than its usual form), fcc Ir and hcp Zn.", "Our list of phases has no other structure of this formula, so none was compared."], "caution": "Some of these results are doubtful; see the notes after them.", "structure": {"cell": {"a": 8.192, "b": 4.809, "c": 10.167, "beta": 106.91}, "sites": [["Zr", "2e", 0.0446, 0.25, 0.4088], ["Zr", "2e", 0.2569, 0.25, 0.9927], ["Zr", "2e", 0.3699, 0.25, 0.3227], ["Zr", "2e", 0.4146, 0.25, 0.625], ["Zr", "2e", 0.6615, 0.25, 0.1954], ["Zr", "2e", 0.8356, 0.25, 0.8213], ["Ir", "2e", 0.5493, 0.25, 0.9051], ["Zn", "2e", 0.1058, 0.25, 0.7024], ["Zn", "2e", 0.7317, 0.25, 0.5222], ["Zn", "2e", 0.978, 0.25, 0.1181]], "relaxed_in": "r²SCAN", "before_relaxation": {"source": "a calculated one from the Alexandria database", "space_group": "P2_1/m", "cell": {"a": 8.189, "b": 4.849, "c": 10.24, "beta": 107.36}, "sites": [["Zr", "2e", 0.045, 0.25, 0.4104], ["Zr", "2e", 0.2564, 0.25, 0.9953], ["Zr", "2e", 0.3666, 0.25, 0.3193], ["Zr", "2e", 0.42, 0.25, 0.6234], ["Zr", "2e", 0.6597, 0.25, 0.1967], ["Zr", "2e", 0.8356, 0.25, 0.8193], ["Ir", "2e", 0.5485, 0.25, 0.9045], ["Zn", "2e", 0.1105, 0.25, 0.7034], ["Zn", "2e", 0.7321, 0.25, 0.5205], ["Zn", "2e", 0.9745, 0.25, 0.1179]]}}, "values": {"formation_energy_eV_per_atom": -0.333, "energy_above_hull_meV_per_atom": 89, "cohesive_energy_eV_per_atom": 4.9, "band_gap_eV": 0.0, "states_at_fermi_level_per_eV_per_atom": 0.73, "unenhanced_sommerfeld_coefficient_mJ_per_K2_per_mol_of_atoms": 1.72, "density_g_per_cm3": 8.11, "volume_Å3_per_atom": 19.16, "magnetic_order": "antiferromagnetic", "kind_of_order_is_decided_in_this_method": false, "net_moment_μB_per_formula_unit": 0.0, "formation_energy_with_spin_orbit_eV_per_atom": -0.333, "band_gap_with_spin_orbit_eV": 0.0, "states_at_fermi_level_with_spin_orbit_per_eV_per_atom": 0.73, "dimensions_of_bonding": 3, "is_polar": false, "nearest_neighbours_Å": {"Zr–Ir": 2.72, "Zr–Zn": 2.79, "Zr–Zr": 2.94}, "neighbours": {"Zr1": "7 Zn at 2.79 to 3.10 Å and 7 Zr (5 at 3.04 to 3.25 and 2 at 3.68 Å)", "Zr2": "3 Ir (1 at 2.79 and 2 at 2.90 Å), 4 Zn (1 at 2.85, 1 at 2.92 and 2 at 3.08 Å) and 7 Zr at 3.21 to 3.38 Å", "Zr3": "8 Zr at 2.94 to 3.21 Å and 4 Zn (1 at 3.07, 2 at 3.12 and 1 at 3.28 Å)", "Zr4": "1 Ir at 2.74 Å, 4 Zn (1 at 2.86, 2 at 2.90 and 1 at 3.07 Å) and 7 Zr at 2.94 to 3.45 Å [distorted anticuboctahedron]", "Zr5": "3 Ir (1 at 2.82 and 2 at 2.96 Å), 4 Zn (1 at 2.92, 2 at 3.06 and 1 at 3.20 Å) and 7 Zr at 3.03 to 3.36 Å", "Zr6": "1 Ir at 2.72 Å, 5 Zn at 2.81 to 2.91 Å and 8 Zr at 3.05 to 3.68 Å", "Ir": "8 Zr at 2.72 to 2.96 Å", "Zn1": "8 Zr at 2.79 to 3.06 Å and 3 Zn (1 at 3.08 and 2 at 3.21 Å)", "Zn2": "11 Zr at 2.90 to 3.20 Å and 1 Zn at 3.08 Å [anticuboctahedron]", "Zn3": "9 Zr at 2.82 to 3.28 Å and 2 Zn at 3.21 Å"}, "shortest_distances_of_other_pairs_Å": {"Ir–Ir": 3.33, "Ir–Zn": 3.55}, "lowest_mixture_of_other_formulas": [{"formula": "ZrZn", "space_group": "Pm-3m", "share_of_atoms": 0.6, "formation_energy_eV_per_atom": -0.322, "structure_is_from": "the Materials Project"}, {"formula": "Zr2Ir", "space_group": "Pnma", "share_of_atoms": 0.3, "formation_energy_eV_per_atom": -0.765, "structure_is_from": "Alexandria"}, {"formula": "Zr", "share_of_atoms": 0.1}], "energy_above_that_mixture_meV_per_atom": 89}, "notes_on_the_results": {"notes": ["The magnetic order is undecided, since the lowest states are too close to rank with confidence. Only some starts reach its moments, and DFT often gives such a metal moments that the real one lacks, so this one's may not be real."]}, "run_times": {"relaxation_and_ground_state": ["The learned potential PET-MAD, first guess at the structure, which DFT may not use (20 atoms): 15 s on 4 vCPUs (AMD EPYC).", "r²SCAN single point, 2 runs (20 atoms, 24 k-points, spin-polarised): 57 to 70 s each on 4 vCPUs (Intel Xeon).", "r²SCAN single point, 18 runs: from 12 s (20 atoms, 96 k-points, light settings) to 7.0 min (40 atoms, 120 k-points, spin-polarised) on 16 vCPUs (Intel Xeon), summing to 26 min.", "r²SCAN relaxation, 4 runs: from 36 s (20 atoms, 96 k-points, 7 steps) to 7.5 min (40 atoms, 120 k-points, spin-polarised, 7 steps) on 16 vCPUs (Intel Xeon), summing to 18 min.", "r²SCAN single point with band energies (40 atoms, 120 k-points, bands at 116 k-points, spin-polarised): 5.3 min on 16 vCPUs (Intel Xeon).", "r²SCAN single point with density of states (40 atoms, 30 k-points, 240-point k-mesh for the density of states, spin-polarised): 2.2 min on 16 vCPUs (Intel Xeon).", "r²SCAN+SOC single point with density of states (40 atoms, 30 k-points, 240-point k-mesh for the density of states): 12 min on 16 vCPUs (Intel Xeon).", "Together these used 17 vCPU-hours."]}}